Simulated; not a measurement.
{"material": "amorphous Sc₀.₇Zr₀.₃O₁N₀.₄₃ on Ge", "family": "amorphous insulators on silicon, germanium and other cubic channels", "design": {"channel": "Ge", "host": "Sc", "guest": "Zr", "share": 0.3, "nitrogen": 0.3}, "what": "one periodic stack of amorphous Sc₀.₇Zr₀.₃O₁N₀.₄₃ and Ge(001), with two interfaces", "formula": "Sc37Zr16Ge88N27O63", "method": "A stack is periodic, with two abrupt interfaces on Ge(001), and has no native oxide, interlayer, hydrogen or fixed charge. The insulator has just enough extra anions to take the electrons of the faces' cut bonds. The insulator was melted and quenched between the faces by the learned potential PET-MAD, with every mass set to 25 u, under restraints that keep the channel whole, its back bonds free of anions, the anions apart and the film unpolarised. Then r²SCAN relaxed it for up to about eight steps at one k-point, with the channel's inner planes held, and lined up the two sides by the potentials at their atoms. The insulator's edges are medians over 6 cells of the glass alone, which PET-MAD quenched and r²SCAN relaxed. They are from PBE0 with 1/ε∞ of exact exchange, in one snapshot of PET-MAD's zero-point and 300 K vibrations. The channel's edges are HSE06's at r²SCAN's lattice, with the valence edge raised as spin–orbit coupling raises r²SCAN's. The code is our DFT code, but for the channel's lattice and spin–orbit shift and the glass's ε∞, which are VASP's.", "check_against_measurements": {"summary": "This method failed its check, against internal photoemission from one group on 12 channels and photoemission from seven groups on silicon. Between channels, a change in the insulator's conduction edge over the channel's valence edge was 0.68 eV off (root mean square), where 0.5 was allowed and predicting no change gives 0.70. A change of insulator was 0.69 eV off for electrons, against 0.64, and 0.87 for holes, against 0.92. Without silica, both were about twice as far off as predicting no change. Against internal photoemission, the conduction edges of insulators other than silica lay 0.5 eV too low on silicon, on average, and 0.5 eV too high on germanium. Barriers for holes were 0.7 eV too high on average, and Al₂O₃'s and HfO₂'s on silicon 0.9 to 2.3 eV too high. Nine of the alloy channels weren't compared, SiGe among them. The channel's gap, which the barrier for electrons subtracts, is unchecked, as are the density, the permittivity and the bonds.", "properties": {}}, "caveats": ["The potential feels no long-range field, and it sets where the ions near the interface end up, and so the interface's dipole. Melting eight pairs again in r²SCAN moved their mean barriers by up to 0.7 eV, and the standard errors leave that out.", "A stack has a gap if r²SCAN gives it over 0.3 eV at its one k-point. The others are averaged in, and the mean is unsound if they are the majority.", "By our own rule, a cell is partly crystallised if its cations' strongest Bragg peak is over half a perfect crystal's. Glassy ones have 0.15 to 0.4 of it, and some lie between.", "The hybrid's gaps of these glasses can miss those of real films by about 2 eV either way. Silica's is 9.9 eV against a measured 8.9 (Afanas'ev and Stesmans, 2000)."], "this_stack": {"electron_barrier_ev": 1.593, "hole_barrier_ev": 1.671, "r2scan_gap_at_one_k_point_ev": 0.069}, "mean_of_all_stacks": {"electron_barrier_ev": 1.889, "hole_barrier_ev": 1.379, "percent_with_a_gap": 50.0}, "partly_crystallised": false, "strongest_bragg_peak_of_the_cations": 0.295, "mean_atom_of_the_channel_faces": {"bonds_to_insulator_anions": 1.75, "bonds_to_insulator_cations": 0.125, "bonds_along_the_face": 0.25, "share_with_under_four_bonds": 0.125}, "largest_force_left_ev_angstrom": 0.439, "quench_ps": 13.8, "structure_from_learned_potential": {"lattice_angstrom": [[11.361, 0.0, 0.0], [0.0, 11.361, 0.0], [0.0, 0.0, 30.774]], "sites_fractional": [["Ge", 0.0174, 0.003, 0.4618], ["Ge", 0.2936, 0.292, 0.4538], ["Ge", 0.9546, 0.4629, 0.4692], ["Ge", 0.2729, 0.7766, 0.462], ["Ge", 0.5615, 0.0501, 0.472], ["Ge", 0.7587, 0.2644, 0.4545], ["Ge", 0.4663, 0.4327, 0.4641], ["Ge", 0.8135, 0.7682, 0.4755], ["Ge", 0.1172, 0.3787, 0.417], ["Ge", 0.3952, 0.1249, 0.4175], ["Ge", 0.1324, 0.8754, 0.4134], ["Ge", 0.3836, 0.6163, 0.424], ["Ge", 0.6204, 0.3754, 0.4105], ["Ge", 0.8901, 0.1316, 0.4137], ["Ge", 0.6445, 0.8751, 0.4274], ["Ge", 0.8878, 0.6263, 0.4185], ["Ge", 0.0079, 0.2534, 0.3672], ["Ge", 0.2586, 0.0067, 0.3704], ["Ge", 0.0042, 0.7497, 0.3691], ["Ge", 0.2492, 0.5054, 0.3722], ["Ge", 0.5, 0.2487, 0.3662], ["Ge", 0.754, 0.0003, 0.3726], ["Ge", 0.5073, 0.7536, 0.3759], ["Ge", 0.7525, 0.5083, 0.3706], ["Ge", 0.125, 0.125, 0.323], ["Ge", 0.375, 0.375, 0.323], ["Ge", 0.125, 0.625, 0.323], ["Ge", 0.375, 0.875, 0.323], ["Ge", 0.625, 0.125, 0.323], ["Ge", 0.875, 0.375, 0.323], ["Ge", 0.625, 0.625, 0.323], ["Ge", 0.875, 0.875, 0.323], ["Ge", 0.0, 0.0, 0.2769], ["Ge", 0.25, 0.25, 0.2769], ["Ge", 0.0, 0.5, 0.2769], ["Ge", 0.25, 0.75, 0.2769], ["Ge", 0.5, 0.0, 0.2769], ["Ge", 0.75, 0.25, 0.2769], ["Ge", 0.5, 0.5, 0.2769], ["Ge", 0.75, 0.75, 0.2769], ["Ge", 0.125, 0.375, 0.2307], ["Ge", 0.375, 0.125, 0.2307], ["Ge", 0.125, 0.875, 0.2307], ["Ge", 0.375, 0.625, 0.2307], ["Ge", 0.625, 0.375, 0.2307], ["Ge", 0.875, 0.125, 0.2307], ["Ge", 0.625, 0.875, 0.2307], ["Ge", 0.875, 0.625, 0.2307], ["Ge", 0.0, 0.25, 0.1846], ["Ge", 0.25, 0.0, 0.1846], ["Ge", 0.0, 0.75, 0.1846], ["Ge", 0.25, 0.5, 0.1846], ["Ge", 0.5, 0.25, 0.1846], ["Ge", 0.75, 0.0, 0.1846], ["Ge", 0.5, 0.75, 0.1846], ["Ge", 0.75, 0.5, 0.1846], ["Ge", 0.125, 0.125, 0.1384], ["Ge", 0.375, 0.375, 0.1384], ["Ge", 0.125, 0.625, 0.1384], ["Ge", 0.375, 0.875, 0.1384], ["Ge", 0.625, 0.125, 0.1384], ["Ge", 0.875, 0.375, 0.1384], ["Ge", 0.625, 0.625, 0.1384], ["Ge", 0.875, 0.875, 0.1384], ["Ge", 0.0016, 0.9957, 0.0921], ["Ge", 0.2554, 0.2475, 0.0905], ["Ge", 0.9966, 0.503, 0.0927], ["Ge", 0.2616, 0.7393, 0.0922], ["Ge", 0.4977, 0.0002, 0.0925], ["Ge", 0.7472, 0.2569, 0.0908], ["Ge", 0.5052, 0.4956, 0.0857], ["Ge", 0.7519, 0.7472, 0.0887], ["Ge", 0.132, 0.3847, 0.0481], ["Ge", 0.3874, 0.1283, 0.043], ["Ge", 0.1276, 0.8598, 0.0506], ["Ge", 0.379, 0.621, 0.0367], ["Ge", 0.6411, 0.3798, 0.0354], ["Ge", 0.8751, 0.1259, 0.0483], ["Ge", 0.6172, 0.8739, 0.0455], ["Ge", 0.8854, 0.6256, 0.0408], ["Ge", 0.9748, 0.2847, 0.0086], ["Ge", 0.249, 0.9884, 0.0065], ["Ge", 0.0569, 0.7081, 0.9968], ["Ge", 0.2125, 0.5276, 0.9947], ["Ge", 0.5433, 0.2155, 0.9908], ["Ge", 0.7328, 0.0154, 0.0041], ["Ge", 0.4781, 0.7796, 0.9903], ["Ge", 0.7957, 0.4916, 0.9846], ["O", 0.4087, 0.8349, 0.72], ["O", 0.1174, 0.7767, 0.574], ["Zr", 0.3288, 0.9507, 0.7674], ["N", 0.5077, 0.4039, 0.5206], ["O", 0.9158, 0.2122, 0.5486], ["O", 0.324, 0.5792, 0.5559], ["Sc", 0.8476, 0.0373, 0.7563], ["Sc", 0.2609, 0.5438, 0.6522], ["Sc", 0.7978, 0.037, 0.6376], ["O", 0.0394, 0.311, 0.8207], ["N", 0.7515, 0.7189, 0.7578], ["O", 0.1299, 0.0176, 0.7414], ["N", 0.4842, 0.0566, 0.524], ["Sc", 0.8154, 0.3011, 0.7017], ["Zr", 0.3718, 0.2194, 0.8145], ["O", 0.4939, 0.5366, 0.9529], ["O", 0.903, 0.3856, 0.6542], ["Sc", 0.2387, 0.8658, 0.921], ["O", 0.5938, 0.9733, 0.876], ["Sc", 0.4078, 0.4146, 0.9215], ["N", 0.533, 0.191, 0.8456], ["N", 0.89, 0.3661, 0.9726], ["Sc", 0.5029, 0.1097, 0.9069], ["O", 0.8114, 0.8051, 0.8818], ["N", 0.6314, 0.0878, 0.9656], ["Sc", 0.7331, 0.9385, 0.9108], ["N", 0.7045, 0.1883, 0.6655], ["O", 0.6934, 0.131, 0.759], ["Zr", 0.0201, 0.5365, 0.7191], ["O", 0.4418, 0.1066, 0.764], ["Zr", 0.0521, 0.0648, 0.6814], ["O", 0.9013, 0.691, 0.6124], ["N", 0.9554, 0.7001, 0.6971], ["O", 0.2311, 0.0762, 0.8167], ["O", 0.4531, 0.2449, 0.6853], ["O", 0.4084, 0.3872, 0.8035], ["Sc", 0.2107, 0.1137, 0.8937], ["N", 0.2056, 0.8209, 0.7823], ["Sc", 0.7816, 0.544, 0.6346], ["N", 0.1526, 0.0205, 0.9605], ["Zr", 0.9298, 0.4633, 0.8123], ["N", 0.468, 0.9004, 0.805], ["Sc", 0.3335, 0.6679, 0.7356], ["O", 0.1701, 0.3254, 0.5849], ["Sc", 0.4906, 0.5522, 0.814], ["O", 0.2977, 0.7639, 0.8758], ["Zr", 0.3152, 0.7468, 0.5709], ["N", 0.3013, 0.8522, 0.51], ["O", 0.5241, 0.641, 0.7528], ["Zr", 0.9133, 0.6501, 0.8992], ["Sc", 0.5772, 0.1158, 0.7043], ["O", 0.8602, 0.4617, 0.5774], ["N", 0.8804, 0.9687, 0.6936], ["N", 0.6809, 0.1563, 0.4891], ["O", 0.8957, 0.9114, 0.4859], ["O", 0.9952, 0.5008, 0.8824], ["Sc", 0.2944, 0.0525, 0.5227], ["O", 0.7259, 0.9221, 0.8], ["Zr", 0.0766, 0.7268, 0.6392], ["Sc", 0.5497, 0.3359, 0.6414], ["Sc", 0.7141, 0.4955, 0.5396], ["O", 0.5529, 0.6921, 0.8505], ["Sc", 0.2337, 0.4495, 0.7961], ["O", 0.2367, 0.2823, 0.7647], ["N", 0.8099, 0.3967, 0.4832], ["N", 0.4577, 0.2541, 0.9445], ["Sc", 0.092, 0.1796, 0.7753], ["O", 0.6337, 0.4585, 0.7894], ["Zr", 0.8003, 0.7957, 0.6959], ["Sc", 0.8208, 0.0473, 0.5347], ["Sc", 0.5741, 0.2289, 0.5457], ["O", 0.8687, 0.0508, 0.897], ["Sc", 0.5911, 0.0491, 0.8086], ["Sc", 0.0806, 0.9518, 0.5665], ["Zr", 0.6951, 0.5473, 0.7363], ["O", 0.0221, 0.761, 0.8436], ["N", 0.4364, 0.2406, 0.5905], ["N", 0.7752, 0.5847, 0.9371], ["Sc", 0.6009, 0.6085, 0.9123], ["O", 0.7028, 0.1076, 0.5793], ["O", 0.957, 0.1842, 0.73], ["Sc", 0.0802, 0.2743, 0.5317], ["O", 0.6779, 0.4321, 0.6822], ["Sc", 0.1368, 0.3937, 0.8944], ["Sc", 0.081, 0.8235, 0.7292], ["Sc", 0.0776, 0.3142, 0.6407], ["Zr", 0.9282, 0.1949, 0.8618], ["Sc", 0.0859, 0.9288, 0.8176], ["O", 0.2781, 0.7134, 0.6339], ["N", 0.0957, 0.0588, 0.5085], ["O", 0.9576, 0.1644, 0.6366], ["O", 0.0617, 0.2179, 0.9023], ["Zr", 0.3371, 0.1263, 0.6282], ["O", 0.4747, 0.0198, 0.6518], ["O", 0.8392, 0.6074, 0.8365], ["N", 0.2343, 0.4452, 0.9466], ["O", 0.6657, 0.3513, 0.5862], ["O", 0.9672, 0.0837, 0.812], ["N", 0.0534, 0.4577, 0.5152], ["Zr", 0.3491, 0.3944, 0.5636], ["O", 0.6274, 0.9075, 0.7126], ["O", 0.83, 0.9284, 0.9693], ["Sc", 0.1838, 0.6789, 0.8321], ["O", 0.907, 0.961, 0.5838], ["O", 0.6998, 0.8967, 0.5368], ["Zr", 0.5827, 0.8078, 0.7641], ["N", 0.8625, 0.4584, 0.7467], ["O", 0.8092, 0.3186, 0.846], ["O", 0.3905, 0.4432, 0.6264], ["N", 0.1982, 0.1893, 0.6688], ["O", 0.1405, 0.4195, 0.6883], ["O", 0.097, 0.5557, 0.619], ["O", 0.4707, 0.8236, 0.594], ["O", 0.1069, 0.9621, 0.8826], ["O", 0.1712, 0.6682, 0.7025], ["Sc", 0.7696, 0.7674, 0.5768], ["O", 0.2835, 0.2659, 0.8718], ["Zr", 0.8424, 0.7802, 0.8133], ["Sc", 0.2986, 0.3221, 0.7053], ["O", 0.6802, 0.612, 0.5875], ["O", 0.3234, 0.6083, 0.795], ["Sc", 0.8272, 0.2813, 0.5989], ["O", 0.342, 0.8666, 0.9786], ["N", 0.2449, 0.0254, 0.5845], ["O", 0.9523, 0.8757, 0.7743], ["O", 0.2667, 0.2566, 0.5112], ["O", 0.342, 0.5018, 0.7109], ["O", 0.6919, 0.8826, 0.6298], ["Sc", 0.4671, 0.8373, 0.8687], ["Sc", 0.6326, 0.3435, 0.8385], ["N", 0.0741, 0.5458, 0.7818], ["N", 0.0391, 0.7722, 0.9409], ["N", 0.8308, 0.6688, 0.5211], ["O", 0.1058, 0.8962, 0.6651], ["Sc", 0.5755, 0.9615, 0.5728], ["O", 0.2212, 0.5053, 0.8559], ["O", 0.5444, 0.4623, 0.8733], ["Zr", 0.9953, 0.9538, 0.9368], ["Sc", 0.9881, 0.5769, 0.5606], ["Sc", 0.5173, 0.8545, 0.6594], ["O", 0.5422, 0.7808, 0.9367], ["O", 0.3558, 0.0007, 0.9001], ["O", 0.6967, 0.659, 0.6764]]}, "structure_after_r2scan": {"lattice_angstrom": [[11.361, 0.0, 0.0], [0.0, 11.361, 0.0], [0.0, 0.0, 30.774]], "sites_fractional": [["Ge", 0.0104, 0.9993, 0.4663], ["Ge", 0.2832, 0.299, 0.4561], ["Ge", 0.8926, 0.51, 0.4849], ["Ge", 0.2705, 0.7737, 0.4621], ["Ge", 0.547, 0.0515, 0.4706], ["Ge", 0.7472, 0.2675, 0.4593], ["Ge", 0.46, 0.4271, 0.4685], ["Ge", 0.7824, 0.7835, 0.4853], ["Ge", 0.1149, 0.3962, 0.4168], ["Ge", 0.3819, 0.1292, 0.4174], ["Ge", 0.1249, 0.8748, 0.4149], ["Ge", 0.3844, 0.6139, 0.4234], ["Ge", 0.612, 0.3759, 0.4119], ["Ge", 0.8877, 0.1378, 0.4171], ["Ge", 0.6383, 0.878, 0.4242], ["Ge", 0.8872, 0.6085, 0.4137], ["Ge", 0.0088, 0.2572, 0.3693], ["Ge", 0.2536, 0.0026, 0.3706], ["Ge", 0.0009, 0.7479, 0.3696], ["Ge", 0.2534, 0.5054, 0.3707], ["Ge", 0.4976, 0.2468, 0.3667], ["Ge", 0.7566, 0.0034, 0.3732], ["Ge", 0.5058, 0.751, 0.375], ["Ge", 0.7466, 0.4997, 0.3693], ["Ge", 0.125, 0.125, 0.323], ["Ge", 0.375, 0.375, 0.323], ["Ge", 0.125, 0.625, 0.323], ["Ge", 0.375, 0.875, 0.323], ["Ge", 0.625, 0.125, 0.323], ["Ge", 0.875, 0.375, 0.323], ["Ge", 0.625, 0.625, 0.323], ["Ge", 0.875, 0.875, 0.323], ["Ge", 0.0, 0.0, 0.2769], ["Ge", 0.25, 0.25, 0.2769], ["Ge", 0.0, 0.5, 0.2769], ["Ge", 0.25, 0.75, 0.2769], ["Ge", 0.5, 0.0, 0.2769], ["Ge", 0.75, 0.25, 0.2769], ["Ge", 0.5, 0.5, 0.2769], ["Ge", 0.75, 0.75, 0.2769], ["Ge", 0.125, 0.375, 0.2307], ["Ge", 0.375, 0.125, 0.2307], ["Ge", 0.125, 0.875, 0.2307], ["Ge", 0.375, 0.625, 0.2307], ["Ge", 0.625, 0.375, 0.2307], ["Ge", 0.875, 0.125, 0.2307], ["Ge", 0.625, 0.875, 0.2307], ["Ge", 0.875, 0.625, 0.2307], ["Ge", 0.0, 0.25, 0.1846], ["Ge", 0.25, 0.0, 0.1846], ["Ge", 0.0, 0.75, 0.1846], ["Ge", 0.25, 0.5, 0.1846], ["Ge", 0.5, 0.25, 0.1846], ["Ge", 0.75, 0.0, 0.1846], ["Ge", 0.5, 0.75, 0.1846], ["Ge", 0.75, 0.5, 0.1846], ["Ge", 0.125, 0.125, 0.1384], ["Ge", 0.375, 0.375, 0.1384], ["Ge", 0.125, 0.625, 0.1384], ["Ge", 0.375, 0.875, 0.1384], ["Ge", 0.625, 0.125, 0.1384], ["Ge", 0.875, 0.375, 0.1384], ["Ge", 0.625, 0.625, 0.1384], ["Ge", 0.875, 0.875, 0.1384], ["Ge", 0.9998, 0.9962, 0.0929], ["Ge", 0.2541, 0.2481, 0.0914], ["Ge", 0.9963, 0.5013, 0.0929], ["Ge", 0.2612, 0.7385, 0.0929], ["Ge", 0.4975, 0.999, 0.0934], ["Ge", 0.7468, 0.2576, 0.0908], ["Ge", 0.5032, 0.4964, 0.0863], ["Ge", 0.75, 0.7474, 0.0899], ["Ge", 0.1318, 0.3838, 0.0483], ["Ge", 0.383, 0.1249, 0.0445], ["Ge", 0.1227, 0.857, 0.0524], ["Ge", 0.373, 0.6171, 0.0369], ["Ge", 0.6336, 0.376, 0.0359], ["Ge", 0.8719, 0.1226, 0.0482], ["Ge", 0.6132, 0.8707, 0.0464], ["Ge", 0.8805, 0.6248, 0.0425], ["Ge", 0.9697, 0.2855, 0.011], ["Ge", 0.2416, 0.9867, 0.0096], ["Ge", 0.0502, 0.707, 0.999], ["Ge", 0.2041, 0.5292, 0.9947], ["Ge", 0.5334, 0.2109, 0.9927], ["Ge", 0.7244, 0.0145, 0.0057], ["Ge", 0.4679, 0.7787, 0.9926], ["Ge", 0.7862, 0.4921, 0.9875], ["O", 0.395, 0.8334, 0.7225], ["O", 0.1063, 0.7681, 0.5755], ["Zr", 0.3122, 0.9504, 0.7711], ["N", 0.496, 0.398, 0.5252], ["O", 0.8939, 0.2091, 0.5464], ["O", 0.3109, 0.5647, 0.562], ["Sc", 0.8342, 0.0319, 0.759], ["Sc", 0.2397, 0.5438, 0.6606], ["Sc", 0.7743, 0.0242, 0.6369], ["O", 0.0215, 0.3022, 0.8207], ["N", 0.7355, 0.7121, 0.7607], ["O", 0.1176, 0.0065, 0.7366], ["N", 0.4723, 0.0427, 0.5231], ["Sc", 0.8018, 0.2924, 0.7056], ["Zr", 0.3564, 0.2191, 0.8166], ["O", 0.4908, 0.5329, 0.9568], ["O", 0.8871, 0.3818, 0.6581], ["Sc", 0.2251, 0.8614, 0.9242], ["O", 0.5805, 0.9704, 0.8783], ["Sc", 0.4025, 0.4136, 0.9249], ["N", 0.5186, 0.188, 0.8476], ["N", 0.8844, 0.37, 0.9768], ["Sc", 0.4876, 0.1069, 0.9086], ["O", 0.7933, 0.7991, 0.8842], ["N", 0.6238, 0.0867, 0.9674], ["Sc", 0.7212, 0.937, 0.9128], ["N", 0.6854, 0.1825, 0.6666], ["O", 0.6812, 0.1256, 0.7608], ["Zr", 0.9997, 0.5342, 0.7222], ["O", 0.4333, 0.1008, 0.7663], ["Zr", 0.0298, 0.0647, 0.6809], ["O", 0.8928, 0.6775, 0.6135], ["N", 0.9449, 0.7023, 0.6988], ["O", 0.2148, 0.0704, 0.8135], ["O", 0.4416, 0.234, 0.689], ["O", 0.3969, 0.3849, 0.806], ["Sc", 0.1977, 0.1131, 0.9022], ["N", 0.1893, 0.8164, 0.7849], ["Sc", 0.7714, 0.5318, 0.6388], ["N", 0.142, 0.0227, 0.9645], ["Zr", 0.9171, 0.4591, 0.8155], ["N", 0.4524, 0.8964, 0.8075], ["Sc", 0.3162, 0.676, 0.7409], ["O", 0.1395, 0.3237, 0.5821], ["Sc", 0.4781, 0.5503, 0.8173], ["O", 0.2821, 0.7594, 0.8791], ["Zr", 0.2985, 0.7351, 0.5731], ["N", 0.2939, 0.842, 0.5116], ["O", 0.5091, 0.637, 0.7545], ["Zr", 0.9031, 0.6498, 0.9016], ["Sc", 0.5573, 0.1026, 0.7099], ["O", 0.8459, 0.4516, 0.5812], ["N", 0.8614, 0.9652, 0.6947], ["N", 0.6659, 0.1542, 0.4899], ["O", 0.8797, 0.9174, 0.4883], ["O", 0.9893, 0.5029, 0.8831], ["Sc", 0.2794, 0.04, 0.5252], ["O", 0.7095, 0.9163, 0.8014], ["Zr", 0.0649, 0.7253, 0.6425], ["Sc", 0.5599, 0.3056, 0.6474], ["Sc", 0.6746, 0.4712, 0.5459], ["O", 0.5419, 0.6912, 0.8525], ["Sc", 0.2302, 0.4525, 0.7888], ["O", 0.2264, 0.2778, 0.7648], ["N", 0.7673, 0.4062, 0.4894], ["N", 0.4459, 0.2504, 0.9469], ["Sc", 0.0816, 0.1743, 0.7763], ["O", 0.6206, 0.4553, 0.7928], ["Zr", 0.7873, 0.7894, 0.7007], ["Sc", 0.8153, 0.0507, 0.5353], ["Sc", 0.5557, 0.2115, 0.5484], ["O", 0.86, 0.0452, 0.8988], ["Sc", 0.576, 0.0447, 0.8115], ["Sc", 0.0692, 0.9446, 0.578], ["Zr", 0.6777, 0.5416, 0.7394], ["O", 0.0067, 0.7593, 0.8476], ["N", 0.4197, 0.2316, 0.5924], ["N", 0.766, 0.5835, 0.9396], ["Sc", 0.5925, 0.6087, 0.9148], ["O", 0.6791, 0.0827, 0.5777], ["O", 0.9409, 0.1771, 0.7312], ["Sc", 0.0592, 0.2727, 0.5282], ["O", 0.6625, 0.4233, 0.6847], ["Sc", 0.1303, 0.3923, 0.8938], ["Sc", 0.0662, 0.8248, 0.7336], ["Sc", 0.066, 0.3181, 0.6424], ["Zr", 0.9178, 0.1912, 0.8633], ["Sc", 0.0703, 0.9228, 0.8228], ["O", 0.264, 0.7104, 0.6367], ["N", 0.0829, 0.0533, 0.5141], ["O", 0.9403, 0.1666, 0.6358], ["O", 0.0483, 0.2199, 0.9044], ["Zr", 0.3232, 0.117, 0.6308], ["O", 0.4562, 0.0126, 0.6571], ["O", 0.8257, 0.6035, 0.8394], ["N", 0.2272, 0.453, 0.9454], ["O", 0.653, 0.3321, 0.5885], ["O", 0.9571, 0.0766, 0.8134], ["N", 0.0209, 0.4539, 0.5132], ["Zr", 0.3215, 0.379, 0.5702], ["O", 0.613, 0.8994, 0.713], ["O", 0.8189, 0.9241, 0.971], ["Sc", 0.1695, 0.6683, 0.8359], ["O", 0.8857, 0.9585, 0.5848], ["O", 0.6916, 0.8533, 0.5305], ["Zr", 0.5665, 0.8042, 0.7664], ["N", 0.8464, 0.4535, 0.7493], ["O", 0.7956, 0.3141, 0.8495], ["O", 0.3247, 0.4078, 0.6368], ["N", 0.1801, 0.1868, 0.6681], ["O", 0.1187, 0.4171, 0.6935], ["O", 0.084, 0.5472, 0.6236], ["O", 0.4533, 0.8159, 0.5949], ["O", 0.0971, 0.9634, 0.8866], ["O", 0.1574, 0.6763, 0.7045], ["Sc", 0.7592, 0.748, 0.5815], ["O", 0.2726, 0.2564, 0.8746], ["Zr", 0.826, 0.7753, 0.8165], ["Sc", 0.2869, 0.3176, 0.7027], ["O", 0.6671, 0.6009, 0.5905], ["O", 0.3143, 0.6143, 0.7995], ["Sc", 0.822, 0.2796, 0.6008], ["O", 0.3323, 0.8657, 0.9812], ["N", 0.2392, 0.0143, 0.5866], ["O", 0.9366, 0.8706, 0.7769], ["O", 0.2507, 0.26, 0.5123], ["O", 0.3125, 0.5001, 0.7216], ["O", 0.6732, 0.87, 0.6264], ["Sc", 0.4526, 0.8338, 0.8712], ["Sc", 0.619, 0.3404, 0.842], ["N", 0.0579, 0.5446, 0.7838], ["N", 0.0288, 0.7726, 0.9434], ["N", 0.8337, 0.653, 0.518], ["O", 0.073, 0.9067, 0.6503], ["Sc", 0.5644, 0.9344, 0.567], ["O", 0.2109, 0.4931, 0.8519], ["O", 0.5319, 0.4622, 0.8763], ["Zr", 0.9838, 0.9531, 0.941], ["Sc", 0.9839, 0.5607, 0.5677], ["Sc", 0.4977, 0.8492, 0.6609], ["O", 0.5291, 0.778, 0.9388], ["O", 0.3415, 0.9974, 0.9026], ["O", 0.6917, 0.651, 0.6784]]}, "definitions": "The barrier for holes is the channel's valence edge less the insulator's, and that for electrons is the insulator's conduction edge less the channel's. By our own rule, the glass's valence edge passes over one filled level for every 20 anions, which in oxides usually puts it 0.2 to 0.7 eV under the highest, and with nitrogen can put it further. Its conduction edge passes over up to as many empty levels that are spread over fewer than ten atoms.", "run_times": ["r²SCAN and HSE06 on the channel's crystal in our DFT code (8 atoms): 44 s on 16 vCPUs (Intel Xeon).", "melt, quench and vibrations of the glass with PET-MAD, 6 runs (107 atoms): 823 to 3,523 s each on 4 vCPUs (AMD EPYC, Intel Xeon).", "r²SCAN relaxation of the glass in our DFT code, 6 runs (107 atoms): 228 to 383 s each on 16 vCPUs (AMD EPYC, Intel Xeon).", "levels of the glass in our DFT code, once with HSE06 and twice with dielectric-dependent PBE0, 6 runs (107 atoms): 353 to 442 s each on 16 vCPUs (AMD EPYC, Intel Xeon).", "melt and quench of the insulator on the channel with PET-MAD, 10 runs (231 atoms): 633 to 2,137 s each on 16 vCPUs (AMD EPYC, Intel Xeon).", "r²SCAN relaxation of the stack in our DFT code, 10 runs (231 atoms): 334 to 1,111 s each on 16 vCPUs (AMD EPYC, Intel Xeon)."]}